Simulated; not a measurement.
{"layers_of": "CH", "formula": "CH", "series": "Only the coverage changes.", "face": "tetragonal MoSi₂(112)", "about": "Part of a network of reactions for the thermal atomic layer deposition of MoSi2 on itself. The slab was cut from the crystal at rev-vdW-DF2's lattice (a = 3.215, c = 7.867 Å), and is 8.3 Å thick, with its lowest 57% of atoms held and Si outermost. In rev-vdW-DF2 it had the lowest surface energy of 19 endings of 9 low-index faces that aren't polar, each in its smallest cell, at chemical potentials midway between those of the film's equilibria with its two neighbouring solids. In rev-vdW-DF2's tests of this slab with Cl, CO and an adatom, a finer k-mesh than the energies' moved an energy of adsorption by up to 0.02 eV (1.8%), a wider cell (where the site was the same) by 0.03 eV (2.3%), and more held layers by 0.09 eV (7.4%), where the percentages are of those energies' mean size. Its outer atoms shift off their symmetric places, in patterns that lie within 0.02 eV a cell of one another. The film is taken to be this form of the crystal, though it may grow in another, or be amorphous.", "method": "Plane-wave PAW DFT in our DFT code. rev-vdW-DF2 made the structures and vibrations, from starts that learned potentials proposed, and r²SCAN+rVV10, optB88-vdW and RPBE are single points on those structures. optB88-vdW is close kin to rev-vdW-DF2, so their agreement shows little. RPBE has no dispersion, so it binds large fragments too weakly, to the slab and to each other. A star marks what is adsorbed. Energies are electronic, with no zero-point energy unless they say so. PET-MAD ran with D3 dispersion. The slab is Mo24Si60, with its lowest 48 atoms held, in a cell of 1.24 nm² by 25 Å, with a dipole correction. Its k-mesh is 2×2 shifted for structures and 3×3 for energies, which are extrapolated from a Gaussian smearing of 0.2 eV. Each energy had a search for lower electronic states. rev-vdW-DF2's also tested for a magnet, and the other methods have spin only where it found one. Each layer is the lowest that was found with every copy whole and touching the slab, and with no atom of the slab over about 1.8 Å from its site. It has to repeat with the cell, so an order that doesn't fit is missed. Copies may not come within bonding distance, of about 1.25 single bonds, except by metal, Si or B atoms, or as bare P. Nothing here tests a layer against breaking up, or against a compound of the film.", "known_errors": ["Against 9 binding energies of H, O and small molecules on Ru, Rh and Ir, derived from measurements, the mean absolute error was 0.33 eV (29% of the mean size) in rev-vdW-DF2, 0.49 (43%) in r²SCAN+rVV10, 0.33 (29%) in optB88-vdW and 0.29 (25%) in RPBE. In rev-vdW-DF2, all of them were too strong. RPBE's error is mostly that of NH₃ and two alkanes, which it binds too weakly or not at all. In rev-vdW-DF2, 7 differences between them of over 0.2 eV (0.61 on average) were 25% off, and 100% had the right sign. So rev-vdW-DF2 missed our pass mark (0.2 eV and 25%, with differences under 50% off and 85% right in sign). Trends between faces are barely tested. No measured case had a halogen, a precursor or a large ligand, or was on Mo or a compound.", "Against the 7 densest layers seen in vacuum on Ru and Rh, the mean absolute error was 0.10 of a layer (17% of the mean size) in rev-vdW-DF2, 0.14 (23%) in r²SCAN+rVV10, 0.10 (17%) in optB88-vdW and 0.08 (14%) in RPBE. Ours end where one more molecule binds by under 30 kT, partly at assumed temperatures, and Cl's and Br's were 56% and 31% too dense in rev-vdW-DF2, though slow sticking may limit the measured ones. Against 2 measured falls of binding with coverage on Ru, the mean absolute error was 0.18 eV (41% of the mean size) in rev-vdW-DF2, 0.15 (34%) in r²SCAN+rVV10, 0.18 (40%) in optB88-vdW and 0.07 (16%) in RPBE. So rev-vdW-DF2 met our pass mark (20% in the layers, and 0.2 eV and 50% in the falls). No measured case was of a large ligand, or on Mo or a compound.", "For 42 random fragments and faces, a search twice as long from another seed differed by 0.010 eV a copy on average over 216 counts (4% of their mean change with coverage), and 0.24 at worst, where no atom of the slab had moved by over 0.8 Å. Where one had, it was 0.037 eV a copy on average over 69 counts (11% of their mean change with coverage), and 0.23 at worst.", "In 54 random cases with no spin in the narrower cells, VASP's r²SCAN+rVV10 gave the changes in a copy's mean energy with coverage within 0.011 eV of this program's on average (2.4% of their mean size), and 0.05 eV at worst."], "search": "At each count the learned potential PET-MAD began 64 to 112 relaxations, of ordered and random arrangements and of changes to the lowest. Another learned potential also ranked the lowest, with short anneals. DFT relaxed up to 4 of each count, and a lower one may exist.", "reaction": "CH4(g) → CH* + 1.5 H2(g)", "how_to_read": "A further copy's energy is the mean for those added since the row before. Structures have z from the clean slab's highest atom. Distances between copies leave out H. Only the last listed copy vibrates, with everything else still, and it needn't be a typical one.", "clean_face_in_rev-vdW-DF2": {"sides_Å": [[12.86, 0.0], [-3.22, 9.64]], "repeats_of_its_smallest_cell": 6, "work_function_eV": 4.58, "highest_atoms_Å": "Si 4.80 4.79 -1.60; Si 8.02 1.57 -1.60; Si 11.23 4.79 -1.60; Si 1.59 1.57 -1.60; Si 1.59 8.00 -1.60; Si 8.01 8.00 -1.60; Mo 7.24 4.02 -1.16; Mo 10.45 0.81 -1.16; Mo 0.81 4.02 -1.16; Mo 4.02 0.81 -1.16; Mo 4.02 7.24 -1.16; Mo -2.41 7.24 -1.16; Si 6.43 6.37 -0.47; Si 9.65 3.15 -0.47; Si 0.00 6.37 -0.47; Si 3.22 3.15 -0.47; Si 3.21 9.58 -0.47; Si 9.64 9.58 -0.47; Si 5.81 2.31 0.00; Si 5.81 8.74 0.00; Si -0.62 2.31 0.00; Si -0.62 8.74 0.00; Si 2.60 5.52 0.00; Si 9.03 5.52 0.00"}, "layers": [{"copies": 1, "per_nm²": 0.8, "each_further_copy_eV": {"rev-vdW-DF2": 0.8, "r²SCAN+rVV10": 0.85, "optB88-vdW": 0.78, "RPBE": 1.18, "range": "0.40 eV, 44% of their mean size (0.07 eV without RPBE)", "signs": "agree"}, "in_rev-vdW-DF2": {"copies_by_their_bonds": {"C to 1 Mo and 2 Si": 1}, "bonds_to_the_slab_Å": {"C–Mo": "2.32", "C–Si": "1.82 to 1.84"}, "mean_bader_charge_e": -1.67, "work_function_eV": 4.45, "largest_move_of_a_slab_atom_Å": 0.53, "the_last_copy's_wavenumbers_cm-1": "322 582 658 681 873 3056", "structure_Å": "C 10.52 8.72 0.63; H 10.18 8.45 1.63"}}, {"copies": 4, "per_nm²": 3.2, "each_further_copy_eV": {"rev-vdW-DF2": 0.98, "r²SCAN+rVV10": 1.06, "optB88-vdW": 0.95, "RPBE": 1.37, "range": "0.42 eV, 39% of their mean size (0.11 eV without RPBE)", "signs": "agree"}, "mean_of_all_copies_eV": {"rev-vdW-DF2": 0.93, "r²SCAN+rVV10": 1.01, "optB88-vdW": 0.91, "RPBE": 1.32}, "in_rev-vdW-DF2": {"copies_by_their_bonds": {"C to 1 Mo and 2 Si": 4}, "bonds_to_the_slab_Å": {"C–Mo": "2.30 to 2.36", "C–Si": "1.80 to 1.84"}, "to_the_nearest_other_copy_Å": "4.61 to 4.91", "mean_bader_charge_e": -1.69, "work_function_eV": 4.19, "largest_move_of_a_slab_atom_Å": 0.49, "the_last_copy's_wavenumbers_cm-1": "356 584 642 678 861 3054", "structure_Å": "C -0.97 0.85 0.65; H -1.24 0.51 1.66; C 4.01 8.75 0.65; H 3.67 8.50 1.66; C 0.84 5.41 0.68; H 0.48 5.11 1.66; C 7.30 5.42 0.65; H 6.95 5.09 1.63"}}, {"copies": 6, "per_nm²": 4.8, "mean_of_all_copies_eV": {"rev-vdW-DF2": 1.04, "r²SCAN+rVV10": 1.12, "optB88-vdW": 1.01, "RPBE": 1.44}, "in_rev-vdW-DF2": {"copies_by_their_bonds": {"C to 1 Mo and 2 Si": 5, "C to 3 Si": 1}, "bonds_to_the_slab_Å": {"C–Mo": "2.30 to 2.40", "C–Si": "1.81 to 1.92"}, "to_the_nearest_other_copy_Å": "2.99 to 4.64", "mean_bader_charge_e": -1.76, "work_function_eV": 4.05, "largest_move_of_a_slab_atom_Å": 1.06, "the_last_copy_is_bonded": "C to 1 Mo and 2 Si", "the_last_copy's_wavenumbers_cm-1": "370 619 681 719 836 3046", "structure_Å": "C 0.87 5.58 0.66; H 0.54 5.42 1.69; C 7.43 5.49 0.66; H 7.04 5.19 1.64; C 11.72 1.45 0.73; H 11.28 1.06 1.66; C 10.22 4.03 0.92; H 9.83 3.61 1.87; C 4.09 2.16 0.67; H 3.73 1.84 1.65; C -2.49 8.61 0.62; H -2.75 8.35 1.65"}}, {"copies": 8, "per_nm²": 6.5, "mean_of_all_copies_eV": {"rev-vdW-DF2": 1.08, "r²SCAN+rVV10": 1.17, "optB88-vdW": 1.05, "RPBE": 1.46}, "in_rev-vdW-DF2": {"copies_by_their_bonds": {"C to 1 Mo and 2 Si": 4, "C to 3 Si": 2, "C to 1 Mo and 3 Si": 2}, "bonds_to_the_slab_Å": {"C–Mo": "2.33 to 2.42", "C–Si": "1.83 to 2.06"}, "to_the_nearest_other_copy_Å": "3.13 to 3.21", "mean_bader_charge_e": -1.75, "work_function_eV": 3.9, "largest_move_of_a_slab_atom_Å": 1.26, "the_last_copy_is_bonded": "C to 1 Mo and 2 Si", "the_last_copy's_wavenumbers_cm-1": "339 577 665 710 898 3006", "structure_Å": "C 6.81 0.53 0.99; H 7.00 0.58 2.07; C 0.39 0.54 0.98; H 0.57 0.58 2.07; C 0.64 5.50 0.58; H 0.36 5.18 1.59; C 6.90 8.70 0.59; H 6.77 8.85 1.69; C 10.62 2.22 0.66; H 10.20 1.92 1.62; C 7.07 5.50 0.58; H 6.79 5.18 1.60; C 0.47 8.70 0.59; H 0.34 8.85 1.68; C 4.20 2.22 0.66; H 3.77 1.92 1.62"}}, {"copies": 10, "per_nm²": 8.1, "mean_of_all_copies_eV": {"rev-vdW-DF2": 1.14, "r²SCAN+rVV10": 1.22, "optB88-vdW": 1.12, "RPBE": 1.54}, "in_rev-vdW-DF2": {"copies_by_their_bonds": {"C to 1 Mo and 2 Si": 4, "C to 1 Mo and 3 Si": 4, "C to 3 Si": 2}, "bonds_to_the_slab_Å": {"C–Mo": "2.30 to 2.44", "C–Si": "1.80 to 2.10"}, "to_the_nearest_other_copy_Å": "3.05 to 3.13", "mean_bader_charge_e": -1.76, "work_function_eV": 3.85, "largest_move_of_a_slab_atom_Å": 1.25, "the_last_copy_is_bonded": "C to 1 Mo and 2 Si", "the_last_copy's_wavenumbers_cm-1": "392 563 671 716 908 3001", "structure_Å": "C 0.64 5.53 0.62; H 0.43 5.23 1.65; C 6.82 0.54 0.99; H 7.01 0.57 2.08; C 10.49 5.16 0.13; H 11.10 5.06 1.03; C 4.07 5.16 0.13; H 4.67 5.06 1.03; C 6.91 8.70 0.59; H 6.78 8.85 1.68; C 10.58 2.16 0.65; H 10.19 1.75 1.59; C 7.07 5.53 0.62; H 6.86 5.23 1.65; C 0.39 0.54 0.99; H 0.58 0.57 2.08; C 0.48 8.70 0.59; H 0.35 8.85 1.68; C 4.16 2.16 0.64; H 3.76 1.75 1.58"}}, {"copies": 12, "per_nm²": 9.7, "mean_of_all_copies_eV": {"rev-vdW-DF2": 1.26, "r²SCAN+rVV10": 1.32, "optB88-vdW": 1.29, "RPBE": 1.71}, "in_rev-vdW-DF2": {"copies_by_their_bonds": {"C to 1 Mo and 2 Si": 6, "C to 1 Mo and 3 Si": 6}, "bonds_to_the_slab_Å": {"C–Mo": "2.35 to 2.39", "C–Si": "1.80 to 2.02"}, "to_the_nearest_other_copy_Å": "2.97", "mean_bader_charge_e": -1.79, "work_function_eV": 3.45, "largest_move_of_a_slab_atom_Å": 0.37, "the_last_copy_is_bonded": "C to 1 Mo and 3 Si", "the_last_copy's_wavenumbers_cm-1": "446 469 685 866 887 3055", "structure_Å": "C 3.93 8.66 0.65; H 3.65 8.39 1.68; C 7.14 5.44 0.65; H 6.86 5.18 1.67; C -2.50 8.66 0.65; H -2.78 8.40 1.68; C 10.36 2.23 0.65; H 10.08 1.97 1.68; C 0.72 5.45 0.65; H 0.43 5.18 1.67; C 3.93 2.23 0.65; H 3.65 1.97 1.68; C 7.28 8.37 0.13; H 7.89 8.26 1.04; C 10.50 5.15 0.13; H 11.10 5.04 1.04; C 0.86 8.37 0.13; H 1.46 8.26 1.04; C 0.86 1.94 0.13; H 1.46 1.83 1.04; C 4.07 5.15 0.13; H 4.68 5.04 1.04; C 7.29 1.94 0.13; H 7.89 1.83 1.04"}}, {"copies": 13, "per_nm²": 10.5, "mean_of_all_copies_eV": {"rev-vdW-DF2": 1.32, "r²SCAN+rVV10": 1.42, "optB88-vdW": 1.28, "RPBE": 1.76}, "in_rev-vdW-DF2": {"copies_by_their_bonds": {"C to 1 Mo and 2 Si": 8, "C to 1 Mo and 3 Si": 3, "C to 3 Si": 2}, "bonds_to_the_slab_Å": {"C–Mo": "2.27 to 2.54", "C–Si": "1.79 to 2.16"}, "to_the_nearest_other_copy_Å": "2.66 to 3.13", "mean_bader_charge_e": -1.8, "work_function_eV": 3.92, "largest_move_of_a_slab_atom_Å": 1.72, "the_last_copy_is_bonded": "C to 1 Mo and 3 Si", "the_last_copy's_wavenumbers_cm-1": "456 556 725 929 938 3058", "structure_Å": "C 3.30 7.46 1.35; H 4.16 7.56 2.02; C 11.48 4.18 -0.15; H 11.54 4.78 0.77; C 0.52 8.58 0.61; H 0.31 8.63 1.70; C 6.84 5.57 0.62; H 6.37 5.20 1.54; C 11.08 1.61 0.94; H 10.81 0.96 1.77; C 6.66 0.71 0.85; H 7.17 0.80 1.82; C 8.64 3.60 0.70; H 8.16 3.12 1.57; C 9.81 6.76 1.13; H 10.63 6.58 1.84; C 7.37 8.55 0.23; H 6.75 8.86 1.09; C 0.70 0.20 1.09; H 0.93 0.37 2.15; C 3.99 2.18 0.59; H 3.62 1.78 1.55; C 0.87 5.43 0.59; H 0.46 5.11 1.56; C 4.01 5.04 0.03; H 4.77 4.93 0.81"}}, {"copies": 14, "per_nm²": 11.3, "mean_of_all_copies_eV": {"rev-vdW-DF2": 1.45, "r²SCAN+rVV10": 1.54, "optB88-vdW": 1.42, "RPBE": 1.88}, "in_rev-vdW-DF2": {"copies_by_their_bonds": {"C to 1 Mo and 2 Si": 7, "C to 1 Mo and 3 Si": 4, "C to 3 Si": 2, "C to 2 Mo and 2 Si": 1}, "bonds_to_the_slab_Å": {"C–Mo": "2.23 to 2.63", "C–Si": "1.78 to 2.16"}, "to_the_nearest_other_copy_Å": "2.55 to 3.15", "mean_bader_charge_e": -1.79, "work_function_eV": 3.74, "largest_move_of_a_slab_atom_Å": 1.5, "the_last_copy_is_bonded": "C to 1 Mo and 2 Si", "the_last_copy's_wavenumbers_cm-1": "361 511 669 777 988 2927", "structure_Å": "C 9.44 7.39 1.10; H 10.24 7.44 1.85; C 3.22 7.34 1.30; H 4.03 7.40 2.03; C 6.82 0.51 0.86; H 7.03 0.62 1.95; C 7.12 5.34 0.47; H 6.81 5.08 1.50; C 8.61 2.41 -0.08; H 8.39 2.03 0.92; C 0.66 0.33 0.99; H 0.83 0.28 2.08; C 4.03 4.91 0.08; H 4.76 4.89 0.89; C 10.55 5.04 0.10; H 11.25 5.06 0.94; C 0.51 8.68 0.55; H 0.31 8.75 1.65; C 1.58 3.21 0.86; H 1.60 3.86 1.75; C 4.30 2.01 0.74; H 3.95 1.54 1.67; C 0.71 5.58 0.46; H 0.31 5.29 1.44; C 6.68 8.66 0.63; H 6.77 8.67 1.74; C 11.30 2.12 0.66; H 10.84 1.74 1.59"}}, {"copies": 15, "per_nm²": 12.1, "mean_of_all_copies_eV": {"rev-vdW-DF2": 1.53, "r²SCAN+rVV10": 1.62, "optB88-vdW": 1.48, "RPBE": 1.98}, "in_rev-vdW-DF2": {"copies_by_their_bonds": {"C to 1 Mo and 2 Si": 9, "C to 1 Mo and 3 Si": 3, "C to 3 Si": 3}, "bonds_to_the_slab_Å": {"C–Mo": "2.18 to 2.52", "C–Si": "1.78 to 2.19"}, "to_the_nearest_other_copy_Å": "2.61 to 3.05", "mean_bader_charge_e": -1.79, "work_function_eV": 3.97, "largest_move_of_a_slab_atom_Å": 1.7, "the_last_copy_is_bonded": "C to 1 Mo and 3 Si", "the_last_copy's_wavenumbers_cm-1": "420 451 646 831 856 2851", "structure_Å": "C 10.68 4.96 -0.07; H 11.31 4.98 0.83; C 7.18 0.58 0.95; H 7.53 0.85 1.95; C 1.35 2.94 1.02; H 1.27 3.63 1.86; C 1.12 5.50 0.48; H 0.74 5.33 1.50; C 9.22 6.96 1.21; H 9.93 6.94 2.05; C 6.77 5.48 0.45; H 6.54 5.25 1.50; C 3.75 7.10 1.23; H 4.65 6.97 1.83; C -1.09 7.49 0.60; H -1.17 7.10 1.62; C 4.46 1.67 1.11; H 4.41 0.88 1.87; C 1.32 8.66 0.14; H 0.68 8.58 1.02; C 3.98 4.27 0.26; H 4.78 4.33 1.01; C 11.02 1.99 0.61; H 10.60 1.55 1.53; C 0.37 0.19 1.04; H 0.63 0.26 2.11; C 8.46 3.53 0.76; H 8.18 3.01 1.68; C 6.84 8.73 0.49; H 6.60 8.88 1.57"}}], "denser_layers": "With 16 copies PET-MAD's relaxations left no such layer: two copies came within bonding distance (64 starts). DFT didn't try that count. So the last row is where the search ended, and a real layer may saturate before or after it.", "lower_structures": ["In rev-vdW-DF2, with 14 in the cell, a start in which two copies came within bonding distance ended 1.09 eV a cell lower, so that layer is at best metastable."], "whether_the_methods_agree_on_further_copies": {"margin_eV": 0.05, "on_each_member's_sign": {"agree": 2, "disagree": 0}, "on_each_pair's_order": {"agree": 1, "disagree": 0}}, "doubts": ["Some of these results are doubtful; see the notes after them."], "notes_on_the_results": {"doubts": ["With 6, 8, 10, 13, 14, 15 in the cell, atoms of the slab move by up to 1.7 Å, which the listed structures don't show. So those energies include a lifting of atoms or a rebuilding of the face, which wasn't searched for itself. They can lie several eV a cell above the lowest, so no further copy's energy is listed between such a row and the next."]}, "run_times": ["a search for a fragment's layers with the learned potential PET-MAD (120 atoms): 2,987 s on 16 vCPUs (AMD EPYC).", "anneals by molecular dynamics, and relaxations with a learned potential, and not DFT, 9 runs (86 to 114 atoms): 94 to 156 s each on one shared H100.", "relaxations with a learned potential, and not DFT, 9 runs (86 to 114 atoms): 1 to 2 s each on one shared H100.", "rev-vdW-DF2 relaxation of a slab in our DFT code, 34 runs (84 to 114 atoms): 23 to 317 s each on 16 vCPUs (AMD EPYC).", "rev-vdW-DF2 single point on a slab in our DFT code, with a search for lower electronic states, 11 runs (84 to 114 atoms): 16 to 369 s each on 16 vCPUs (AMD EPYC, Intel Xeon).", "r²SCAN+rVV10 single point on a slab in our DFT code, with a search for lower electronic states, 10 runs (84 to 114 atoms): 92 to 194 s each on 16 vCPUs (AMD EPYC).", "optB88-vdW single point on a slab in our DFT code, with a search for lower electronic states, 10 runs (84 to 114 atoms): 29 to 76 s each on 16 vCPUs (AMD EPYC).", "RPBE single point on a slab in our DFT code, with a search for lower electronic states, 10 runs (84 to 114 atoms): 36 to 47 s each on 16 vCPUs (AMD EPYC).", "rev-vdW-DF2 force constants of an adsorbate by finite differences in our DFT code, 9 runs (86 to 114 atoms): 156 to 265 s each on 16 vCPUs (AMD EPYC)."]}